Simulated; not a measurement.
{"formula": "MgIn2Se4", "space_group": "R-3m", "property": "Seebeck coefficient against doping and temperature", "of": {"carriers": "holes"}, "method": {"name": "Boltzmann equation at a constant relaxation time, on HSE06's bands with spin–orbit coupling, as our own script fitted them to its levels and r²SCAN's", "program": "The DFT code and BoltzTraP2 26.3.1", "known_error": "In our tests on 16 doped crystals with gaps under 1 eV in r²SCAN, it missed 66 measured coefficients by 20 μV/K in the median, and nine in ten by under 70. Our checks add no k-points between the lines that a note describes, so a value can occasionally be off by several times what they show, above all where many bands cross near an edge, as in a supercell."}, "notes": ["Each mass is that of one parabolic band with as many holes and the same conductivity or Seebeck coefficient.", "While one sign of carrier conducts, the coefficient depends on how the relaxation time changes with energy, and not on its length. The second set of values has scattering in proportion to the density of states, which in doped crystals missed measurements by more, nearly always falling short, and sometimes had the wrong sign.", "Doping only moves the Fermi level in the static crystal's bands, which is crude at 10²¹ per cm³. Phonon drag and polarons are left out, and whether the crystal can be so doped or so heated isn't calculated."], "caution": "Some of these results are doubtful; see the notes after them.", "values": {"net_doping_per_cm3": [1e+18, 1e+19, 1e+20, 1e+21], "seebeck_coefficient_microvolt_per_K": {"300 K": [524, 328, 155, 78], "600 K": [665, 468, 281, 135], "900 K": [723, 543, 350, 175]}, "seebeck_coefficient_with_scattering_by_density_of_states_microvolt_per_K": {"300 K": [473, 275, 86, 61], "600 K": [580, 382, 196, 94], "900 K": [143, 456, 273, 132]}, "seebeck_coefficient_by_axis_microvolt_per_K": {"a": {"300 K": [524, 328, 155, 78], "600 K": [665, 468, 281, 135], "900 K": [728, 543, 349, 175]}, "c": {"300 K": [null, null, null, null], "600 K": [null, null, null, null], "900 K": [null, null, null, null]}}, "conductivity_over_relaxation_time_1e18_per_ohm_m_s": {"300 K": [0.019, 0.19, 1.5, 11], "600 K": [0.014, 0.13, 1.3, 12], "900 K": [0.013, 0.13, 1.2, 12]}, "conductivity_over_relaxation_time_by_axis_1e18_per_ohm_m_s": {"a": {"300 K": [0.029, 0.28, 2.3, 17], "600 K": [0.02, 0.2, 1.9, 17], "900 K": [0.019, 0.19, 1.8, 18]}, "c": {"300 K": [null, null, null, null], "600 K": [null, null, null, null], "900 K": [null, null, null, null]}}, "undoped_seebeck_coefficient_microvolt_per_K": {"600 K": -855, "900 K": -572}, "undoped_seebeck_coefficient_with_scattering_by_density_of_states_microvolt_per_K": {"600 K": -969, "900 K": -636}, "undoped_seebeck_coefficient_by_axis_microvolt_per_K": {"a": {"600 K": -792, "900 K": -529}, "c": {"600 K": -1022, "900 K": -690}}, "undoped_conductivity_over_relaxation_time_1e18_per_ohm_m_s": {"600 K": 6.1e-05, "900 K": 0.005}, "undoped_conductivity_over_relaxation_time_by_axis_1e18_per_ohm_m_s": {"a": {"600 K": 6.7e-05, "900 K": 0.0055}, "c": {"600 K": 5e-05, "900 K": 0.0041}}, "undoped_carriers_of_each_sign_per_cm3": {"600 K": 330000000000000.0, "900 K": 2.9e+16}, "fermi_level_below_the_valence_band_top_eV": {"300 K": [-0.1, -0.04, 0.03, 0.16], "600 K": [-0.27, -0.15, -0.03, 0.15], "900 K": [-0.46, -0.28, -0.1, 0.13]}, "conductivity_mass_in_electron_masses": {"300 K": [1.5, 1.5, 1.8, 2.5], "600 K": [2.1, 2.1, 2.2, 2.4], "900 K": [2.2, 2.3, 2.3, 2.3]}, "seebeck_mass_in_electron_masses": {"300 K": [1.3, 1.3, 1.4, 2.7], "600 K": [1.9, 1.9, 2.0, 2.6], "900 K": [2.3, 2.3, 2.3, 2.6]}, "highest_power_factor_over_relaxation_time_1e10_W_per_m_K2_s": {"300 K": 7.0, "600 K": 21, "900 K": 37}, "doping_at_that_power_factor_per_cm3": {"300 K": 8e+20, "600 K": 1e+21, "900 K": 1e+21}, "seebeck_coefficient_at_that_power_factor_microvolt_per_K": {"300 K": 91, "600 K": 135, "900 K": 175}, "with_a_coefficient_of_at_least_100_microvolt_per_K": {"highest_power_factor_over_relaxation_time_1e10_W_per_m_K2_s": {"300 K": 6.8}, "doping_at_that_power_factor_per_cm3": {"300 K": 6e+20}, "seebeck_coefficient_at_that_power_factor_microvolt_per_K": {"300 K": 100}}, "gap_of_these_bands_eV": 1.17}, "structure": {"cell": {"a": 4.067, "c": 39.796}, "sites": [["Mg", "3a", 0, 0, 0], ["In", "6c", 0, 0, 0.2366], ["Se", "6c", 0, 0, 0.1273], ["Se", "6c", 0, 0, 0.2994]], "relaxed_in": "r²SCAN+rVV10", "starting_structure": "a calculated one from the Materials Project"}, "ground_state": {"method": "r²SCAN+rVV10", "program": "dft", "energy_above_hull_meV_per_atom": 0, "magnetic_order": "none"}, "notes_on_the_results": {"notes": ["The bands are r²SCAN's, corrected by a fit to HSE06's own levels at 50 k-points. Near the edges the fit misses a point that is left out of it by about 1 meV, on average.", "The bands have a gap of 1.17 eV, against a gap of 0.76 eV in r²SCAN with spin–orbit coupling.", "The sums count the calculated bands' states within 1.2 eV of the band edges, with BoltzTraP2's limit on the Fermi function's argument (fd._FD_XMAX) set to 60. For the second set, our script finds the mean squared velocity at each energy in bins of 0.005 meV, on up to eight randomly shifted k-meshes.", "BoltzTraP2 interpolated the bands from 1,066 k-points that symmetry leaves distinct, and misses further points near the edges by about 1 meV. The crystal's lattice planes lie up to 13.3 Å apart, so each k-point near a band edge was put on a line of 16 across the zone, at right angles to those planes. As a check, the sums were repeated with lines of half as many, and with a Fourier series that is smoother from one line to the next, each time with other random shifts. That changes the given tables of Seebeck coefficients and conductivities by 2% or less, with a coefficient's size taken as at least 86 μV/K and at most 500. The values along an axis are null wherever it conducts under 2% as well as the best, since the fit's errors of a few meV can exceed the bands' own dispersion along it.", "The undoped crystal's own electrons and holes change the coefficient by 10 μV/K or more up to 10¹⁸ per cm³ at 900 K, and the second set's often at heavier doping and lower temperature too. Those values hang on the gap, and on giving electrons and holes the same relaxation time.", "The undoped values hang on the gap, and the coefficient above all on the assumption that electrons and holes have the same relaxation time. At 600 and 900 K they hold only for a perfect crystal, since a real one's defects can outnumber so few carriers. At 300 K so few carriers cross the gap that they aren't given.", "The values without an axis are for grains of all orientations side by side. It can conduct under 5% as well along c as it does at best, so the coefficient there is of little use, and a few carriers of the other sign can set it.", "The highest power factor is sought among the dopings of 10¹⁷ to 10²¹ per cm³ that give the coefficient the carriers' own sign, and leave the Fermi level within 0.5 eV of the gap. At 600 and 900 K it is still rising at one of those limits. At 300 K its coefficient is under 100 μV/K in size, so the carriers' own conduction of heat would leave a poor thermoelectric.", "The remaining notes are on the crystal's structure and ground state.", "At its size, the gap in r²SCAN+rVV10 is typically 20 to 40% too narrow, by our tests, and can be under half the real one."]}, "run_times": {"this_property": ["r²SCAN single point, 2 runs (7 atoms): 6 s (64 k-points) and 9 s (256 k-points) on 4 vCPUs (AMD EPYC).", "r²SCAN single point with band energies, 2 runs (7 atoms, 128 k-points): 9 s (bands at 14 k-points) and 15 s (bands at 88 k-points) on 4 vCPUs (AMD EPYC).", "r²SCAN+SOC single point with band energies, 4 runs (7 atoms, 98 k-points): from 6 s (bands at 12 k-points) to 22 s (bands at 96 k-points) on 16 vCPUs (AMD EPYC), summing to 49 s.", "r²SCAN+SOC single point with band energies (7 atoms, 98 k-points, bands at 4 k-points): 18 s on 4 vCPUs (AMD EPYC).", "Gaussian-process model of a hybrid's correction to the bands, 3 runs: 1 to 2 s each on 4 vCPUs (AMD EPYC), summing to 5 s.", "HSE06+SOC single point with band energies, 2 runs (7 atoms, 16 k-points, light settings): 1.8 min (bands at 20 k-points) and 2.2 min (bands at 26 k-points) on 16 vCPUs (AMD EPYC).", "r²SCAN+SOC single point with band energies, 7 runs (7 atoms, 98 k-points): from 20 s (bands at 134 k-points) to 22 s (bands at 135 k-points) on 16 vCPUs (Intel Xeon), summing to 2.5 min.", "BoltzTraP2, band interpolation and Boltzmann transport, 3 runs (7 atoms, 7 bands): from 33 s to 53 s (both of those: 1,066 irreducible k-points) on 4 vCPUs, summing to 2.0 min.", "Together these used 2.1 vCPU-hours."]}}